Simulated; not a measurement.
{"formula": "Li2MnGeCl6", "space_group": "R3", "property": "band gap", "method": {"name": "HSE06, without phonons or spin–orbit coupling", "program": "dft"}, "notes": ["Whether the gap is direct is judged in the zone of the magnetic cell, which is twice as large as the crystal's primitive cell and folds its bands.", "Excitations within a partly filled d shell can absorb light far below this gap.", "The remaining notes are on the crystal's structure and ground state.", "r²SCAN+U can choose the wrong magnetic order, or give one to a crystal that really has none."], "structure": {"cell": {"a": 6.452, "c": 17.791}, "sites": [["Li", "3a", 0, 0, 0], ["Li", "3a", 0, 0, 0.4974], ["Mn", "3a", 0, 0, 0.6919], ["Ge", "3a", 0, 0, 0.1932], ["Cl", "9b", 0.0136, 0.6994, 0.5986], ["Cl", "9b", 0.012, 0.3452, 0.7618]], "relaxed_in": "r²SCAN+U (U = 1.7 eV on Mn)", "starting_structure": "a calculated one from the Alexandria database"}, "values": {"band_gap_eV": 4.43, "gap_type": "indirect", "least_direct_gap_eV": 4.59, "sizes_of_the_largest_moments_within_atomic_spheres_μB": {"Mn": 4.49}}, "ground_state": {"method": "r²SCAN+U", "program": "dft", "energy_above_hull_meV_per_atom": 48, "band_gap_eV": 3.76, "magnetic_order": "antiferromagnetic"}, "notes_on_the_results": {"on_the_method": {"known_error": "We have no test on such salts of divalent manganese, and in our tests on ten ionic halides without moments, to which it gave 4 to 6 eV, HSE06 was 1.1 to 2.6 eV narrower than the measured band gap."}}, "run_times": {"this_property": ["HSE06 single point with band energies (20 atoms, 18 k-points, bands at 11 k-points, spin-polarised): 3.4 min on 16 vCPUs (Intel Xeon)."]}}